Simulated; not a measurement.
{"formula": "Hf6In2Al", "space_group": "P-62m", "property": "plasma frequency and Fermi velocity", "method": {"name": "r²SCAN", "program": "The DFT code and BoltzTraP2 26.3.1", "known_error": "In our tests on 28 metals, its plasma frequencies missed the measured ones by 13% in the median and were mostly too high, most of all in the magnets Fe and FeSn, at 1.7 and 2.6 times the measured."}, "notes": ["BoltzTraP2 interpolated the bands from 100 irreducible k-points. The sums over the Fermi surface are at 300 K, without spin–orbit coupling. The plasma frequency is Drude's, unscreened. All electrons are taken to have one mean free path λ, which isn't calculated. Correlations that make electrons heavier are left out."], "caution": "Some of these results are doubtful; see the notes after them.", "structure": {"cell": {"a": 8.082, "c": 3.418}, "sites": [["Hf", "3f", 0.2677, 0, 0], ["Hf", "3g", 0.6217, 0, 0.5], ["In", "2c", "1/3", "2/3", 0], ["Al", "1b", 0, 0, 0.5]], "relaxed_in": "r²SCAN", "starting_structure": "a calculated one from the Alexandria database"}, "values": {"plasma_frequency_eV": 3.77, "rms_fermi_velocity_1e5_m_per_s": 4.63, "resistivity_times_mean_free_path_1e-16_ohm_m2": 16.4, "lowest_plasma_frequency_eV": 1.79, "highest_plasma_frequency_eV": 6.03, "resistivity_times_mean_free_path_along_best_axis_1e-16_ohm_m2": 6.62, "resistivity_times_mean_free_path_along_worst_axis_1e-16_ohm_m2": 62.9}, "ground_state": {"method": "r²SCAN", "program": "dft", "energy_above_hull_meV_per_atom": 50, "magnetic_order": "none"}, "notes_on_the_results": {"notes": ["The plasma frequency is 1.79 eV in the ab plane and 6.03 along c, with a root mean square of 3.77. On their own k-mesh, these sums have 0.55 states per eV and atom at the Fermi level.", "The resistivity times λ is 62.9 × 10⁻¹⁶ Ω m² in the ab plane and 6.62 along c, with a harmonic mean of 16.4.", "Its free electrons move almost only along one direction. Such a metal often opens a gap by a Peierls distortion, which needs a larger cell or less symmetry than the relaxation allows."]}, "run_times": {"this_property": ["r²SCAN single point with band energies, 2 runs (9 atoms, 300 k-points): 45 s (bands at 56 k-points) and 58 s (bands at 100 k-points) on 4 vCPUs (Intel Xeon).", "r²SCAN single point with band energies (9 atoms, 300 k-points, bands at 320 k-points): 46 s on 16 vCPUs (Intel Xeon).", "BoltzTraP2, band interpolation and Boltzmann transport, 2 runs (9 atoms, 11 bands): 3 s (56 irreducible k-points) and 4 s (100 irreducible k-points) on 4 vCPUs (AMD EPYC).", "Together these used 20 vCPU-minutes."]}}